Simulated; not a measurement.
{"formula": "MnTi2Se2S2", "space_group": "C2/m", "property": "magnetic moments under pressure", "method": {"name": "r²SCAN, from cells of slightly less and more volume with the shape and atoms relaxed, at 0 K", "program": "dft", "known_error": "In our tests of r²SCAN on three strongly magnetic metals, the net moment's fall with pressure was within 12% of the measured one in two of them, but three times too small in YFe₂, and in 29 crystals whose d ln m/d ln V was 1 or more, another meta-GGA found no magnetic order in half, and typically differed by a factor of two in the rest."}, "notes": ["The remaining notes are on the crystal's structure and ground state.", "Without a U, r²SCAN can turn an insulating sulfide or selenide with moments into a metal, as r²SCAN did GaV₄S₈ in our tests, though most such metals had no gap in HSE06 either.", "r²SCAN can give a metal moments that are too large, or that the real one lacks, and can choose the wrong order."], "caution": "The crystal's structure or ground state is in some doubt; see the notes after the results.", "values": {"log_moment_slope_with_log_volume": 0.63, "hydrostatic_bulk_modulus_GPa": 62.8}, "structure": {"cell": {"a": 13.487, "b": 3.584, "c": 6.246, "beta": 116.02}, "sites": [["Mn", "2a", 0, 0, 0], ["Ti", "4i", 0.2561, 0, 0.2149], ["Se", "4i", 0.3658, 0, 0.6952], ["S", "4i", 0.1254, 0, 0.7993]], "relaxed_in": "r²SCAN", "starting_structure": "a calculated one from the Open Quantum Materials Database"}, "ground_state": {"method": "r²SCAN", "program": "dft", "energy_above_hull_meV_per_atom": 8, "magnetic_order": "ferrimagnetic", "kind_of_order_is_decided_in_this_method": false}, "notes_on_the_results": {"notes": ["With 2% less and more volume (steps of 0.02 in ln V), and the shape and atoms relaxed, in the same magnetic order, the pressure changes by +1.31 and −1.20 GPa, which is a bulk modulus of 62.8 GPa. Each 1% of volume changes a by 0.39%, b by 0.26% and c by 0.31%, and the angles too.", "The integral of the spin density's size, which is 0.91 μB per atom, changes by −1.32% when squeezed and by +1.21% when stretched, so d ln m/d ln V is 0.63. The net moment changes by +0.001 and 0.000 μB per formula unit.", "The remaining notes are on the crystal's structure and ground state.", "The magnetic order is undecided, since the lowest states are too close to rank with confidence."]}, "run_times": {"this_property": ["r²SCAN relaxation in a fixed cell, 7 runs (7 atoms, 648 k-points, spin-polarised): from 25 s (3 steps) to 41 s (5 steps) on 16 vCPUs (AMD EPYC), summing to 3.8 min."]}}